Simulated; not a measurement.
{"formula": "Li2Pr2Ge3", "space_group": "Cmcm", "property": "vacancy", "of": {"defect": "Pr vacancy", "site": ["Pr", "4c", 0, 0.3415, 0.25], "charge": 0}, "method": {"name": "r²SCAN supercell, relaxed in a fixed cell", "program": "our DFT code", "known_error": "In 25 pure metals the vacancy's energy was 0.3 eV from the measured one on average and up to 1.1 eV off; no alloy or metallic compound was checked, and of magnetic compounds only two oxides, whose O vacancies were 0.3 and 0.9 eV too high."}, "notes": ["It is in a supercell of 56 atoms that repeats every 11.3 Å.", "Its cell was run without spin, so no moment was looked for.", "The 4f electrons of Pr are held in the core, so their moments are left out, and their number can't change beside a vacancy.", "In the compound the chemical potential of Pr is at most its element's, and wherever it is lower, the vacancy costs less by as much.", "An element's sites are numbered in the order in which the structure lists them.", "The remaining notes are on the crystal's structure and ground state.", "Pr is calculated as trivalent, with its 4f electrons held in the core, so their moment and levels are left out. Its PAW file is pslibrary's, regenerated with an added f projector that was set by agreement with VASP."], "values": {"formation_energy_with_its_atom_put_in_its_element_eV": 3.31, "the_same_with_no_atom_moved_eV": 3.98, "element_as": "double hcp Pr (space group P6_3/mmc)", "change_of_net_moment_without_4f_moments_muB": null}, "structure": {"cell": {"a": 4.476, "b": 18.832, "c": 6.97}, "sites": [["Li", "8f", 0, 0.1904, 0.0616], ["Pr", "4c", 0, 0.3415, 0.25], ["Pr", "4c", 0, 0.5526, 0.25], ["Ge", "4c", 0, 0.72, 0.25], ["Ge", "8f", 0, 0.061, 0.5693]], "relaxed_in": "r²SCAN", "starting_structure": "a measured one from the Crystallography Open Database"}, "ground_state": {"method": "r²SCAN", "program": "our DFT code", "energy_above_hull_meV_per_atom": 0, "magnetic_order_without_4f_moments": "none"}, "notes_on_the_results": {"notes": ["Of the sites that DFT relaxed, the cheapest is Pr1.", "Relaxing moves the nearest atoms: 6 Li by 0.20 to 0.42 Å inwards; 8 Ge by between 0.02 Å inwards and 0.16 Å outwards. The distances that shorten by 0.4 Å or more, to under 3.6 Å, are 4 Li–Li from 3.28 to 2.88 Å.", "A learned potential (PET-OMat) gave DFT its first guesses, and found no other low minimum by pushing the atoms around this vacancy. From the undistorted crystal, DFT reached the same energy. Also relaxed: Pr2, 0.89 eV higher (its largest move is Ge's 0.15 Å). That comparison is only on the relaxation's coarser k-points."]}, "run_times": {"this_property": ["The learned potential PET-OMat, relaxations of a supercell with a vacancy (55 atoms, 2 defect positions): 51 s on 16 vCPUs (AMD EPYC).", "Our DFT code, r²SCAN relaxation in a fixed cell, 4 runs (16 k-points): from 44 s (55 atoms, 5 steps) to 56 s (55 atoms, 4 steps) on 16 vCPUs (Intel Xeon), summing to 3.3 min.", "Our DFT code, r²SCAN single point, 4 runs: from 27 s (55 atoms, 16 k-points) to 3.0 min (55 atoms, 5×5×5 k-mesh) on 16 vCPUs (Intel Xeon), summing to 5.3 min.", "Our DFT code, r²SCAN single point (14 atoms, 64 k-points): 18 s on 4 vCPUs (Intel Xeon).", "Together these used 2.5 vCPU-hours.", "Its runs, timed or not, include those on the perfect crystal, but not any shared ones behind its element's energy."]}}